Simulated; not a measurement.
{"material": "amorphous SiO₂/largely crystalline HfO₂ with an oxide layer of 75% Mg and 25% Zr", "family": "dipole layers between amorphous silica and largely crystalline hafnia", "design": {"dopant": "Zr", "codopant": "Mg", "share": 75}, "added_cations_1e14_per_cm2": {"Mg": 5.44, "Zr": 1.81}, "method": "Learned potentials made this structure. NEP89 quenched the two films, and PET-MAD relaxed them, and then, with every mass set to 25 u, melted the middle of the stack at 5000 K, held it at 3200 K for 4.5 ps, cooled it to 1400 K in 9 ps and then to 100 K, and relaxed it. r²SCAN at 500 eV (PAW, Γ point, dipole correction) then relaxed it for up to 12 steps, towards 0.12 eV/Å. Atoms tagged 0 stayed where the potentials put them, and those tagged 2 moved as one body. The undoped stacks' and crystalline oxides' values were calculated beforehand in the DFT code, with the same PAW files. A threshold shift is the vacuum step of a blank, which is the same stack with a layer of HfO₂, less this stack's.", "check_against_measurements": "This method missed its check: for six elements, differences between mean shifts were 0.32 V off, where 0.25 was allowed and predicting no change gives 0.44. That supports a large change's direction, and not its size. The other quantities are unchecked. No measured shift was compared for Zr.", "limits": "There is no silicon channel, gate metal or fixed charge, and the layer was put at the interface by hand. The potentials have no explicit long-range electrostatics. PET-MAD's energies favour large dipoles more than r²SCAN's do, so it probably exaggerates differences between layers. The slab's free faces can set its gap. The melt's height is fixed by an assumed volume for each oxide, which the added thickness mostly repeats.", "note": "This is one small glass. Its step scatters from glass to glass by 0.6 to 1.2 V, depending on the layer, so only the mean of many is a prediction. A state's shares are as the DFT code divides it among the atoms, and another division would give other shares.", "zero_of_the_shifts": "The blank only adds HfO₂ to HfO₂, which should shift nothing, yet its vacuum step lies 0.26 ± 0.05 V from that of the stack with no layer, for an unknown cause. So the zero of these shifts is unsure by about that much, and those from the blank were mostly more negative than the measured ones. This layer's mean shift is negative from the blank and positive from the stack with no layer, so the calculation doesn't show which way it moves a threshold.", "threshold_shift_of_all_cells_V": {"mean": -0.155, "standard_error": 0.074, "cells": 128, "mean_from_the_stack_with_no_layer": 0.11}, "r2SCAN": {"vacuum_step_hafnia_less_silica_eV": -0.959, "slab_gap_eV": 4.275, "highest_filled_state_shares": {"O": 0.94, "Si": 0.0, "Hf": 0.03, "Mg": 0.01, "Zr": 0.01}, "lowest_empty_state_shares": {"O": 0.43, "Si": 0.01, "Hf": 0.54, "Mg": 0.01, "Zr": 0.01}, "threshold_shift_V": -0.731, "largest_force_left_eV_per_angstrom": 0.54, "dopants": {"Mg": {"effective_coordination_number": 3.93, "oxygen_bond_angstrom": 1.987, "share_of_its_oxygens_on_Si": 0.62, "share_of_its_oxygens_on_Hf": 0.38}, "Zr": {"effective_coordination_number": 5.0, "oxygen_bond_angstrom": 2.055, "share_of_its_oxygens_on_Si": 0.45, "share_of_its_oxygens_on_Hf": 0.45}}, "Si_O_Si_bridges": 42, "oxygens_on_one_Si": 12, "O_O_bonds": 0}, "structure_from_the_learned_potentials": {"cell_angstrom": [10.5, 10.5, 28.0], "elements": "O O O O O O O O O Si O O Si Si O Si Si Si O O O O O O O Si O O O O O Si O O O O O O O O O O Si Si Si O Si O O O Si O O O Si Si O O Si Si Si O Si O Si Si O O Si O Si Si O Hf O O O O O O O Hf Hf O O O Hf Hf O Hf O O O Hf Hf O Hf O O O Hf O O O O O O Hf O O O O Hf O O Hf O Hf Hf O O O O Hf O Hf O O O O O Hf O Hf Hf O Hf Hf O Hf O Hf O O Mg O Mg Mg O Zr O O Zr O Mg Mg O O Mg O O O", "tags": "100100010010101110101101110110001101111000110010000000101110111110110000222121121221112121122211111112121211212221111122122112111222221221222122111111111111111111", "positions_angstrom": [[2.387, 2.311, 10.343], [7.977, 2.748, 6.723], [0.426, 9.484, 7.305], [9.062, 0.739, 14.138], [2.584, 2.646, 5.596], [4.185, 0.449, 6.057], [9.515, 9.741, 5.119], [1.371, 5.558, 9.594], [2.039, 4.202, 7.622], [7.746, 1.691, 7.919], [0.99, 7.915, 10.143], [6.371, 1.012, 7.462], [2.809, 1.135, 9.318], [0.568, 9.525, 5.679], [4.341, 6.21, 13.244], [5.445, 5.623, 9.421], [2.286, 8.82, 10.463], [9.56, 9.828, 8.093], [4.48, 1.097, 9.499], [1.297, 8.131, 5.182], [9.045, 6.288, 9.751], [3.74, 8.296, 9.872], [8.597, 4.931, 5.482], [10.491, 6.177, 11.877], [7.231, 1.806, 9.503], [2.4, 2.714, 11.951], [0.085, 3.268, 6.094], [5.534, 3.835, 13.099], [6.016, 7.202, 9.482], [8.351, 9.051, 7.338], [9.152, 0.88, 7.923], [5.559, 10.349, 6.715], [1.74, 7.543, 14.086], [7.012, 7.33, 17.276], [2.138, 6.81, 7.357], [2.107, 10.282, 9.826], [9.383, 9.477, 9.637], [6.038, 1.57, 11.7], [5.288, 5.167, 10.942], [9.245, 4.48, 8.066], [2.243, 1.184, 7.748], [7.773, 6.522, 7.433], [7.764, 8.177, 14.416], [2.082, 9.032, 13.545], [9.147, 3.828, 6.557], [1.614, 5.299, 5.299], [6.396, 2.44, 13.056], [8.038, 7.598, 5.096], [1.598, 0.23, 5.346], [6.657, 4.666, 8.692], [1.607, 3.85, 6.104], [4.051, 5.562, 8.615], [10.165, 6.702, 6.462], [6.602, 9.758, 5.575], [5.959, 1.01, 10.192], [1.216, 6.734, 6.022], [0.826, 2.827, 12.398], [9.826, 4.615, 14.202], [5.233, 8.649, 9.388], [2.69, 1.112, 6.178], [4.51, 4.879, 12.36], [2.608, 8.941, 12.022], [0.201, 6.455, 10.343], [0.611, 9.81, 13.376], [9.592, 9.751, 13.809], [8.066, 5.465, 8.613], [3.177, 1.824, 13.008], [6.194, 9.769, 10.275], [8.619, 6.443, 6.06], [5.19, 9.317, 7.947], [2.451, 5.576, 8.37], [8.099, 9.102, 5.726], [5.532, 3.885, 21.087], [4.063, 7.386, 22.474], [2.767, 2.139, 22.849], [1.8, 3.925, 17.296], [5.209, 9.135, 22.9], [6.935, 5.614, 19.228], [4.195, 5.54, 18.716], [8.062, 3.887, 20.897], [9.439, 2.12, 18.968], [6.649, 5.635, 21.378], [1.398, 2.138, 21.374], [1.709, 0.307, 17.333], [1.785, 7.317, 17.175], [2.135, 5.167, 14.822], [1.4, 9.137, 21.372], [0.363, 5.585, 17.651], [10.46, 2.135, 22.901], [3.119, 0.328, 18.722], [6.643, 9.072, 15.166], [2.768, 9.14, 22.847], [2.766, 5.642, 22.848], [4.062, 0.385, 22.477], [8.221, 3.833, 18.75], [1.679, 2.14, 19.212], [2.986, 3.867, 18.876], [4.453, 7.526, 16.962], [4.538, 0.208, 17.196], [4.119, 2.408, 15.925], [5.733, 9.094, 17.435], [2.813, 7.387, 20.89], [4.207, 2.256, 18.754], [5.207, 5.635, 22.899], [9.447, 9.143, 19.03], [8.017, 5.638, 22.853], [6.916, 2.101, 19.207], [5.53, 2.078, 17.242], [0.282, 3.888, 21.088], [6.908, 9.194, 19.126], [0.284, 7.388, 21.086], [10.461, 9.137, 22.9], [9.313, 7.387, 22.48], [6.708, 3.86, 17.252], [9.711, 3.902, 17.254], [5.738, 5.73, 17.39], [9.727, 0.338, 17.178], [0.376, 9.115, 17.608], [4.061, 3.885, 22.478], [8.063, 0.387, 20.895], [1.675, 9.06, 19.203], [8.019, 2.139, 22.854], [8.064, 7.386, 20.895], [0.409, 2.071, 17.467], [1.664, 5.645, 19.25], [6.65, 2.137, 21.379], [4.228, 9.05, 18.975], [7.017, 0.544, 17.083], [9.448, 5.583, 19.097], [2.812, 0.388, 20.891], [5.534, 0.387, 21.087], [9.315, 0.386, 22.478], [0.284, 0.387, 21.083], [1.398, 5.639, 21.374], [3.088, 7.382, 18.699], [5.209, 2.136, 22.904], [6.65, 9.137, 21.377], [8.299, 0.439, 18.749], [5.536, 7.386, 21.086], [9.312, 3.886, 22.481], [8.018, 9.14, 22.852], [8.352, 7.337, 18.801], [2.81, 3.887, 20.893], [10.46, 5.637, 22.902], [7.412, 0.396, 15.18], [7.483, 6.678, 14.111], [2.55, 3.424, 15.476], [8.114, 8.935, 10.852], [0.768, 2.327, 15.426], [3.458, 6.584, 15.03], [3.067, 4.23, 12.008], [9.809, 7.315, 17.314], [10.066, 2.698, 13.873], [4.622, 5.186, 15.883], [4.027, 0.936, 14.497], [0.778, 5.846, 13.572], [9.238, 8.722, 15.049], [6.061, 1.445, 14.292], [8.043, 4.974, 13.582], [7.923, 3.03, 13.176], [3.174, 9.67, 14.507], [8.354, 9.005, 12.88]]}, "structure_after_r2SCAN": {"cell_angstrom": [10.5, 10.5, 28.0], "elements": "O O O O O O O O O Si O O Si Si O Si Si Si O O O O O O O Si O O O O O Si O O O O O O O O O O Si Si Si O Si O O O Si O O O Si Si O O Si Si Si O Si O Si Si O O Si O Si Si O Hf O O O O O O O Hf Hf O O O Hf Hf O Hf O O O Hf Hf O Hf O O O Hf O O O O O O Hf O O O O Hf O O Hf O Hf Hf O O O O Hf O Hf O O O O O Hf O Hf Hf O Hf Hf O Hf O Hf O O Mg O Mg Mg O Zr O O Zr O Mg Mg O O Mg O O O", "tags": "100100010010101110101101110110001101111000110010000000101110111110110000222121121221112121122211111112121211212221111122122112111222221221222122111111111111111111", "positions_angstrom": [[2.42, 2.107, 10.435], [7.977, 2.748, 6.723], [0.426, 9.484, 7.305], [8.842, 0.324, 13.736], [2.584, 2.646, 5.596], [4.185, 0.449, 6.057], [9.515, 9.741, 5.119], [1.373, 5.5, 9.59], [2.039, 4.202, 7.622], [7.746, 1.691, 7.919], [0.948, 7.862, 9.967], [6.371, 1.012, 7.462], [2.82, 1.05, 9.29], [0.568, 9.525, 5.679], [4.133, 6.131, 13.14], [5.443, 5.603, 9.418], [2.286, 8.683, 10.318], [9.56, 9.828, 8.093], [4.469, 1.059, 9.331], [1.297, 8.131, 5.182], [8.983, 6.371, 9.714], [3.727, 8.145, 9.723], [8.597, 4.931, 5.482], [10.411, 6.149, 11.779], [7.195, 1.764, 9.516], [2.287, 2.657, 11.975], [0.085, 3.268, 6.094], [5.502, 3.782, 13.05], [6.066, 7.183, 9.49], [8.351, 9.051, 7.338], [9.152, 0.88, 7.923], [5.559, 10.349, 6.715], [1.474, 7.267, 13.864], [6.902, 6.691, 16.642], [2.138, 6.81, 7.357], [2.153, 10.161, 9.742], [9.38, 9.412, 9.608], [5.679, 1.464, 11.623], [5.282, 5.126, 10.924], [9.245, 4.48, 8.066], [2.243, 1.184, 7.748], [7.773, 6.522, 7.433], [7.578, 7.775, 13.842], [1.845, 8.729, 13.285], [9.147, 3.828, 6.557], [1.614, 5.299, 5.299], [6.081, 2.214, 13.009], [8.038, 7.598, 5.096], [1.598, 0.23, 5.346], [6.657, 4.666, 8.692], [1.607, 3.85, 6.104], [4.051, 5.562, 8.615], [10.165, 6.702, 6.462], [6.602, 9.758, 5.575], [5.896, 0.922, 10.12], [1.216, 6.734, 6.022], [0.687, 2.772, 12.215], [9.45, 4.273, 13.952], [5.216, 8.614, 9.363], [2.69, 1.112, 6.178], [4.438, 4.818, 12.296], [2.607, 8.656, 11.867], [0.213, 6.43, 10.284], [0.395, 9.449, 12.894], [9.38, 9.361, 13.346], [8.066, 5.465, 8.613], [2.971, 1.988, 13.292], [6.105, 9.722, 10.237], [8.619, 6.443, 6.06], [5.19, 9.317, 7.947], [2.451, 5.576, 8.37], [8.099, 9.102, 5.726], [5.491, 3.226, 20.482], [4.021, 6.727, 21.869], [2.726, 1.48, 22.244], [1.583, 3.238, 16.849], [5.168, 8.477, 22.294], [6.856, 4.99, 18.59], [4.146, 4.888, 18.172], [8.02, 3.228, 20.292], [9.386, 1.504, 18.402], [6.608, 4.977, 20.772], [1.357, 1.48, 20.769], [1.641, -0.317, 16.763], [1.804, 6.823, 16.634], [1.554, 4.872, 14.818], [1.358, 8.479, 20.767], [0.337, 4.921, 16.971], [10.419, 1.477, 22.296], [3.059, -0.293, 18.162], [6.461, 8.65, 14.621], [2.726, 8.482, 22.242], [2.724, 4.983, 22.243], [4.021, -0.273, 21.872], [8.174, 3.248, 18.131], [1.669, 1.448, 18.627], [3.004, 3.099, 18.209], [4.385, 6.936, 16.418], [4.46, -0.343, 16.52], [3.791, 2.125, 16.157], [5.691, 8.51, 16.857], [2.771, 6.729, 20.284], [4.247, 1.455, 18.523], [5.166, 4.976, 22.294], [9.409, 8.477, 18.458], [7.975, 4.98, 22.248], [6.88, 1.498, 18.617], [5.523, 1.456, 16.956], [0.241, 3.229, 20.482], [6.881, 8.533, 18.523], [0.242, 6.729, 20.481], [10.419, 8.478, 22.294], [9.272, 6.728, 21.874], [6.568, 3.258, 16.639], [9.546, 3.259, 16.611], [5.584, 5.09, 16.771], [9.667, -0.311, 16.62], [0.322, 8.49, 17.038], [4.02, 3.226, 21.872], [8.021, -0.272, 20.29], [1.64, 8.43, 18.636], [7.977, 1.48, 22.249], [8.023, 6.727, 20.29], [0.35, 1.434, 16.929], [1.616, 5.061, 18.611], [6.608, 1.479, 20.774], [4.208, 8.466, 18.379], [6.952, -0.1, 16.608], [9.378, 4.944, 18.452], [2.771, -0.271, 20.286], [5.493, -0.271, 20.482], [9.274, -0.273, 21.873], [0.242, -0.272, 20.478], [1.356, 4.98, 20.768], [3.05, 6.754, 18.2], [5.168, 1.477, 22.299], [6.609, 8.478, 20.772], [8.304, -0.228, 18.182], [5.495, 6.727, 20.481], [9.271, 3.228, 21.876], [7.977, 8.481, 22.247], [8.294, 6.68, 18.162], [2.768, 3.229, 20.288], [10.418, 4.979, 22.297], [7.151, -0.005, 14.678], [7.238, 6.306, 13.478], [2.521, 3.138, 15.008], [8.123, 8.333, 10.426], [0.635, 1.794, 14.932], [3.064, 6.25, 14.881], [3.037, 4.123, 11.896], [9.775, 6.696, 16.681], [9.836, 2.372, 13.6], [4.128, 4.602, 15.433], [3.687, 0.586, 14.611], [0.268, 5.673, 13.552], [9.065, 8.229, 14.514], [5.693, 1.235, 14.258], [7.608, 4.492, 13.452], [7.667, 2.566, 13.079], [2.783, 9.453, 14.331], [8.146, 8.643, 12.402]]}, "run_times": ["melt and quench of 2 cells with the learned potential PET-MAD, 64 runs (162 atoms): 2,016 to 4,498 s each on 4 vCPUs (AMD EPYC, Intel Xeon).", "r²SCAN relaxation, 128 runs (162 atoms): 100 to 1,011 s each on 16 vCPUs (AMD EPYC, Intel Xeon).", "HSE06 single point, 4 runs (162 atoms): 415 to 846 s each on 16 vCPUs (AMD EPYC, Intel Xeon)."]}